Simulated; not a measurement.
{"film": "amorphous In–Zn oxide (In:Zn = 5:1)", "atoms_in_a_cell": {"In": 60, "Zn": 12, "O": 102}, "method": "Plane-wave PAW calculations in our DFT code, on periodic amorphous cells of about 72 metal atoms, which a learned potential quenched and r²SCAN relaxed. The other methods are single points there, and the nuclei are at rest. DD-PBE0 has 1/ε∞ of exact exchange, and HISS is a double range-separated hybrid. DD-RSH-CAM has Thomas and Fermi's range here, counting the d shells, which isn't fitted to ε(q) as the published method's is. In the gaps that share is 0.244 and that range 1.27 Å⁻¹, while for ε∞ DD-PBE0's share is 1.11 over r²SCAN's ε∞ of the cell. The structures are from the one k-point (¼, ¼, ¼), and the levels and masses from a 2×2×2 mesh that includes Γ. Permittivities are by perturbation theory, with the field on a shifted 2×2×2 mesh. The middle of the smooth cutoff is at 540 eV, or 510 in the hybrids and 570 in TASK, and the ageing's trials were at 330.", "film's_making": "The film is modelled by 7 cubic, periodic and stoichiometric cells of 174 atoms, with no surface and no hydrogen of their own. A learned potential cooled each from a melt, at 30 K/ps from 1,900 to 700 K, at no pressure. Most compositions were cooled more slowly, but those like this one then tend to crystallise. 1 more of this film's cells was dropped for beginning to crystallise. r²SCAN relaxed the cells to zero pressure, though a cube keeps a shear stress of about 1 GPa, and aged them: it put a vacancy (neutral, and +2) or a proton at each O, or a hydride beside each metal atom, relaxed, undid that and relaxed again, and kept any form that was over 0.04 eV lower with no O–O or metal–metal bond. A wider search can still find lower ones. A sputtered or ALD film isn't made so, and its structure may differ.", "definitions": "The gap is from the highest filled level to the lowest empty one. The former is a localised tail state, so it isn't a Tauc gap. An edge's zero is the electrostatic potential within 0.5 Å of the O nuclei, less the free atom's, as a mean. It depends on the PAW datasets, so only changes between films in one method mean anything. Those aren't band offsets, since the zero moves with O's neighbours, as a core level does. The mass is the mean of three at the conduction band's minimum, with no carriers. The ions' part is harmonic and at fixed strain, and one soft mode can raise it greatly, so a film's is its cells' median. A metal atom is bonded to each O within 2.65 Å for In, 2.4 for Ga and 2.5 for Zn. The number of atoms that a state is spread over is the inverse of the sum of their shares' squares. Bragg strength is the mean of the three largest |⟨exp(ik·r)⟩|², and crystal-like atoms are counted by Steinhardt's q₆, each for the more ordered of the cations and the anions. A cell that passed 0.35 or 25% was dropped.", "known_errors": "In one cell of InGaZnO₄, Γ alone gave gaps within 0.05 eV (1.1%) of this mesh's in r²SCAN, TASK, HSE06, PBE0, DD-RSH-CAM and G₀W₀, and finer meshes raised r²SCAN's ε∞ by 0.4%. G₀W₀'s gap there, at Γ, was 21% wider from HSE06 than from r²SCAN. Before any ageing, eight cells of InGaZnO₄ that were three times as large had mean gaps at Γ 11 ± 4% narrower in r²SCAN and 7 ± 2% in HSE06 than eight of this size (with standard errors). So the gap isn't converged in size, probably since a larger cell holds a deeper tail state. In r²SCAN those cells were 1.3 ± 0.8% denser, and their mean bonds 0.1 to 0.2% longer. For ten cells drawn at random across the films, r²SCAN in VASP (at 600 eV, with its own PAW datasets) gave gaps at Γ 1.2 to 2.7% narrower than our DFT code's, and pressures of 0.8 to 1.1 GPa, which our DFT code's stiffnesses turn into 0.8 to 1.2% more volume. With harder datasets, at 750 eV and Γ alone, one of them had −0.6 GPa.", "lab_check": "Against measured films, r²SCAN's densities of InGaZnO₄, In₂O₃ and Ga₂O₃ were 2.3% off and the peaks of six bond lengths 0.9% (root mean squares), within our bars of 5 and 2%. Ten measured gaps, of eight compositions from In:Ga:Zn 1:0:1 to Ga₂O₃, were compared with the nearest of ours. On average HSE06's were 21% too narrow, which misses our bar of 15%, r²SCAN's 56%, TASK's 25% and those of G₀W₀ on r²SCAN 6%, while HISS's were 8% too wide, DD-PBE0's 9% and DD-RSH-CAM's 34%. A measured gap is an extrapolated onset, which leaves out the tail states that set these. HSE06's changes with composition were off by 18% of the measured changes (0.14 eV), within our bar of 50%. With no bar set, for InGaZnO₄ and Ga₂O₃ the root of DD-PBE0's ε∞ was 3 to 5% under the refractive index at 620 to 980 nm, and that ε∞ with the ions' part was 1 and 10% over the static permittivity. The masses and edges weren't checked.", "cell": 6, "structure_in_r²SCAN": {"cube's_side_Å": 13.2354, "positions_Å": ["In 12.563 9.959 4.156", "In 12.688 7.058 5.206", "In 0.871 0.281 12.611", "In 2.196 0.976 9.557", "In 13.030 3.861 4.290", "In 10.520 5.512 2.990", "In 1.883 5.330 6.216", "In 7.217 9.544 13.103", "In 7.218 3.456 12.389", "In 7.588 13.126 0.608", "In 10.226 1.207 6.926", "In 7.245 3.622 7.855", "In 1.893 11.402 2.188", "In 4.290 11.960 12.813", "In 4.836 6.121 6.941", "In 1.342 7.614 2.856", "In 5.908 11.196 2.832", "In 10.421 11.043 12.305", "In 1.634 1.616 2.796", "In 12.091 12.351 1.447", "In 9.671 9.781 9.400", "In 1.563 11.786 7.133", "In 2.163 6.907 9.619", "In 1.396 10.985 10.138", "In 7.963 11.674 7.378", "In 1.091 9.598 12.956", "In 12.902 13.074 5.046", "In 11.971 10.064 7.437", "In 5.266 1.304 7.739", "In 3.319 3.816 9.062", "In 4.056 8.898 1.102", "In 3.179 9.164 4.953", "In 6.805 6.226 0.401", "In 12.158 8.314 10.979", "In 8.370 6.649 7.883", "In 7.808 2.979 2.451", "In 10.824 1.757 3.575", "In 11.871 13.018 9.697", "In 3.330 2.353 12.572", "In 8.913 7.238 11.377", "In 6.343 8.742 5.576", "In 9.383 12.197 3.829", "In 10.596 4.939 12.766", "In 12.808 2.829 7.745", "In 9.608 9.094 5.340", "In 6.999 0.995 4.826", "In 8.083 8.510 2.633", "In 4.488 0.749 2.798", "In 10.003 1.414 12.427", "In 4.986 6.530 3.064", "In 8.669 1.362 9.748", "In 12.123 6.392 8.607", "In 11.131 8.425 1.278", "In 9.940 4.300 9.646", "In 3.676 6.080 12.404", "In 3.958 9.139 11.069", "In 12.893 3.041 0.776", "In 0.492 4.015 10.850", "In 7.917 6.060 4.601", "In 5.985 5.966 9.985", "Zn 7.389 11.973 10.920", "Zn 2.432 4.698 1.871", "Zn 13.234 6.319 0.331", "Zn 5.038 11.544 5.938", "Zn 10.183 4.551 6.286", "Zn 4.858 3.539 1.370", "Zn 4.763 11.806 9.228", "Zn 3.667 9.307 7.949", "Zn 2.318 1.941 6.036", "Zn 5.554 1.265 10.877", "Zn 4.428 3.501 4.387", "Zn 6.677 9.171 8.819", "O 11.535 8.542 8.902", "O 5.452 12.809 4.303", "O 8.185 4.930 6.400", "O 3.521 7.992 3.163", "O 0.026 11.292 8.553", "O 8.096 0.445 11.603", "O 9.025 0.053 8.149", "O 7.908 5.152 9.361", "O 11.238 2.947 6.187", "O 10.171 8.986 11.457", "O 11.498 3.577 2.786", "O 12.702 8.076 13.037", "O 10.310 5.729 7.904", "O 7.791 10.849 9.429", "O 6.660 4.155 1.118", "O 1.159 8.762 4.677", "O 8.905 3.130 11.184", "O 3.483 2.073 1.524", "O 11.460 5.383 4.895", "O 0.893 3.463 6.162", "O 2.704 10.756 11.769", "O 7.030 7.755 12.069", "O 10.710 1.340 10.428", "O 3.841 4.775 5.718", "O 3.908 10.923 1.628", "O 8.724 1.710 3.856", "O 6.202 7.160 8.217", "O 11.282 10.455 0.871", "O 5.545 2.214 12.524", "O 11.256 12.959 12.774", "O 8.398 8.095 9.431", "O 6.588 1.895 9.279", "O 12.397 8.106 3.030", "O 10.508 10.455 4.011", "O 8.231 11.289 12.658", "O 5.934 2.316 3.401", "O 10.578 6.024 10.883", "O 13.070 11.124 5.922", "O 1.219 2.821 9.157", "O 13.055 1.667 4.032", "O 12.082 0.870 7.915", "O 10.672 11.423 10.242", "O 0.959 3.587 2.377", "O 12.133 4.197 9.300", "O 2.607 13.041 3.091", "O 0.149 1.012 1.250", "O 7.785 9.677 4.295", "O 1.058 2.458 12.271", "O 10.546 0.058 2.420", "O 9.028 8.539 0.823", "O 13.222 11.762 3.250", "O 2.953 0.285 12.425", "O 6.292 9.389 1.768", "O 0.979 5.828 4.333", "O 2.383 5.004 10.703", "O 0.726 11.688 0.442", "O 9.211 2.835 8.225", "O 1.648 9.380 1.715", "O 3.377 4.308 0.139", "O 2.810 8.141 12.623", "O 3.339 1.992 7.746", "O 5.016 10.112 4.517", "O 6.561 10.126 7.046", "O 8.752 4.543 3.445", "O 9.820 10.326 7.267", "O 10.934 2.989 0.116", "O 8.310 1.862 0.675", "O 11.195 6.216 1.159", "O 10.835 0.218 5.160", "O 2.774 12.273 8.947", "O 13.183 10.074 11.291", "O 0.603 13.132 10.555", "O 4.925 9.872 9.351", "O 5.589 12.539 7.562", "O 3.704 2.169 10.413", "O 7.820 12.059 2.418", "O 12.790 4.745 12.591", "O 4.822 6.906 0.842", "O 4.189 7.054 10.523", "O 1.257 0.367 6.300", "O 8.593 5.514 12.764", "O 6.419 2.305 6.367", "O 5.446 12.537 10.928", "O 8.118 12.596 5.496", "O 0.170 6.762 10.219", "O 5.566 12.877 1.124", "O 1.589 6.319 1.312", "O 9.532 7.327 3.742", "O 5.306 4.498 8.472", "O 2.313 9.013 9.372", "O 11.649 8.693 5.849", "O 3.136 2.091 4.334", "O 8.248 7.719 6.133", "O 5.919 6.695 5.026", "O 2.873 5.711 8.052", "O 4.139 4.693 2.852", "O 3.187 10.688 6.507", "O 5.847 5.147 11.868", "O 0.262 6.458 7.059", "O 4.094 8.085 6.506", "O 5.212 9.998 12.552", "O 7.016 6.673 2.536"], "greatest_shear_stress_from_being_held_cubic_GPa": 0.9}, "network_in_r²SCAN": {"percent_of_atoms_by_their_number_of_bonds": {"In": {"4": 2, "5": 48, "6": 48, "7": 2}, "Zn": {"4": 83, "5": 17}, "O": {"3": 27, "4": 73}}, "bonds'_quartiles_Å": {"In–O": [2.109, 2.16, 2.231], "Zn–O": [1.935, 1.996, 2.06]}, "percent_of_linked_polyhedra_that_share": {"a corner": 71, "an edge": 27, "a face": 1}, "radius_of_a_cell's_widest_void_to_the_nuclei_Å": 2.5, "Bragg_strength": 0.14, "percent_of_crystal-like_atoms": 2, "mean_Bader_charges_e": {"In": 1.92, "Zn": 1.3, "O": -1.28}}, "edge_states_in_HSE06": {"highest_filled": {"atoms_that_it_is_spread_over": 11, "percent_on": {"In": 5, "Zn": 6, "O": 90}}, "lowest_empty": {"atoms_that_it_is_spread_over": 162, "percent_on": {"In": 42, "Zn": 6, "O": 52}}}, "values": {"gap, in eV": {"r²SCAN": 1.03, "TASK": 1.91, "HSE06": 2.03, "HISS": 2.93, "DD-PBE0": 2.66, "DD-RSH-CAM": 3.39, "G₀W₀ on r²SCAN": 2.18}, "valence edge against a reference at the O atoms, in eV": {"r²SCAN": -10.42, "TASK": -10.95, "HSE06": -11.19, "HISS": -12.21, "DD-PBE0": -11.55, "DD-RSH-CAM": -12.32}, "conduction edge against a reference at the O atoms, in eV": {"r²SCAN": -9.39, "TASK": -9.04, "HSE06": -9.16, "HISS": -9.28, "DD-PBE0": -8.9, "DD-RSH-CAM": -8.93}, "electron's effective mass, in m₀": {"r²SCAN": 0.191, "TASK": 0.241, "HSE06": 0.216}, "optical permittivity ε∞": {"r²SCAN": 4.54, "DD-PBE0": 4.11}, "ions' part of the static permittivity": {"r²SCAN": 9.8}, "density, in g/cm³": {"r²SCAN": 6.66}, "mean In–O bond, in Å": {"r²SCAN": 2.181}, "mean Zn–O bond, in Å": {"r²SCAN": 2.008}, "mean number of bonds of In": {"r²SCAN": 5.5}, "mean number of bonds of Zn": {"r²SCAN": 4.17}, "mean number of bonds of O": {"r²SCAN": 3.73}}, "ageing_in_r²SCAN": {"trials": 585, "of_which_lowered_the_cell": 10, "lower_forms_taken": 7, "each_cell's_fall_in_energy_eV": [2.19], "like_trials_afterwards_at_random_sites": 24, "falls_of_over_0.04_eV_in_those": []}, "note_on_the_runs": "A run of the ageing, or of its test, holds dozens to hundreds of relaxations, of which only the longest gives the steps and atoms below. A figure in a warning there is one run's.", "run_times": ["anneals by molecular dynamics, and relaxations with a learned potential, and not DFT, 3 runs (174 atoms): 136 to 1,115 s each on one shared H100.", "r²SCAN relaxation of the atoms and the volume, in our DFT code, 2 runs (174 atoms): 13 s each on one H200.", "r²SCAN relaxations that age the cell, in our DFT code, 2 runs (175 atoms): 836 to 1,210 s each on one H200.", "permittivities by perturbation theory, in r²SCAN and then DD-PBE0, in our DFT code (174 atoms): 196 s on one H200.", "single points in r²SCAN, TASK, HSE06, HISS, DD-PBE0, DD-RSH-CAM, with the search for lower states, in our DFT code (174 atoms): 199 s on one H200.", "G₀W₀ on r²SCAN, in our DFT code (174 atoms): 42 s on one H200.", "effective masses by perturbation theory, in r²SCAN, TASK and HSE06, in our DFT code (174 atoms): 29 s on one H200.", "r²SCAN relaxations that test the cell's ageing, in our DFT code (173 atoms): 89 s on one H200."]}